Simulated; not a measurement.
{"fragment": "CH2CC", "formula": "C3H2", "face": "Ti₅Si₃(0001)", "about": "Part of a network of reactions for the thermal atomic layer deposition of Ti5Si3 on itself. The slab was cut from the crystal at rev-vdW-DF2's lattice (a = 7.444, c = 5.105 Å), and is 7.7 Å thick, with its lowest 53% of atoms held and Si and Ti outermost. In rev-vdW-DF2 it had the lowest surface energy of 13 endings of 3 low-index faces that aren't polar, each in its smallest cell, at chemical potentials midway between those of the film's equilibria with its two neighbouring solids. It's a magnet in rev-vdW-DF2, with up to 0.3 μB on an atom, and the learned potentials that proposed its structures take no spin. In rev-vdW-DF2's tests of this slab with Cl, CO and an adatom, a finer k-mesh than the energies' moved an energy of adsorption by up to 0.005 eV (0.2%), and more held layers by 0.08 eV (3.8%), where the percentages are of those energies' mean size. The moments lie in the slab's held underside, and the calculated crystal has none. They vary by a few μB a cell with the method and the k-mesh, at little cost in energy. r²SCAN+rVV10 would make the clean slab a stronger magnet, and 10 meV an atom lower than without spin, but that state isn't used.", "method": "Plane-wave PAW DFT. rev-vdW-DF2 made the structures and vibrations, from starts that learned potentials proposed, and r²SCAN+rVV10, optB88-vdW and RPBE are single points on those structures. optB88-vdW is close kin to rev-vdW-DF2, so their agreement shows little, and RPBE has no dispersion, so it binds large fragments too weakly. A star marks what is adsorbed. Each fragment is alone in its cell on a clean face, where a film that grows is crowded and rough. Energies are electronic, with no zero-point energy unless they say so. The slab is Ti54Si36, with its lowest 48 atoms held, in a cell of 1.44 nm² by 22.5 Å, with a dipole correction. Its k-mesh is 2×2 shifted for structures and 3×3 shifted for energies, which are extrapolated from a Gaussian smearing of 0.2 eV. Each energy had a search for lower electronic states. rev-vdW-DF2's also tested for a magnet, and the other methods have spin only where it found one. Free molecules and solids were relaxed in rev-vdW-DF2 too, in cells and meshes of their own, and each method has one cutoff for them and the slab. Atoms count as bonded within 1.22 times the sum of their covalent radii plus 0.1 Å, and hollows of different stacking aren't told apart. Wavenumbers are with the slab held still, so by the reduced mass the stretch of a bond to one of its atoms is too low, by up to about half where that atom is much the lighter.", "search": "The learned potential PET-MAD relaxed 112 starts, which were made by docking it at random sites. It then tried 64 changes to the lowest. Another learned potential relaxed 144 more starts. DFT relaxed 4 of the proposed structures.", "known_errors": ["Against 9 binding energies of H, O and small molecules on Ru, Rh and Ir, derived from measurements, the mean absolute error was 0.33 eV (29% of the mean size) in rev-vdW-DF2, 0.49 (43%) in r²SCAN+rVV10, 0.33 (29%) in optB88-vdW and 0.29 (25%) in RPBE. In rev-vdW-DF2, all of them were too strong. RPBE's error is mostly that of NH₃ and two alkanes, which it binds too weakly or not at all. In rev-vdW-DF2, 7 differences between them of over 0.2 eV (0.61 on average) were 25% off, and 100% had the right sign. So rev-vdW-DF2 missed our pass mark (0.2 eV and 25%, with differences under 50% off and 85% right in sign). Trends between faces are barely tested. No measured case had a halogen, a precursor or a large ligand, or was on Mo or a compound.", "A random 75 early fragments were searched again, about three times as hard and from another seed. In rev-vdW-DF2 that found a state over 0.1 eV lower (3% of a mean formation energy) in 6 of them, by at most 0.8 eV. The larger ones among them had had about 50 to 65 starts on PET-MAD, where later ones have 112."], "first_starts_that_became_something_else_on_PET-MAD": {"cyclo[CCCH2]*": 1}, "formation_energy_eV": {"reaction": "3 CH4(g) → CH2CC* + 5 H2(g)", "rev-vdW-DF2": 2.48, "r²SCAN+rVV10": 2.87, "optB88-vdW": 2.52, "RPBE": 3.62, "range": "1.14 eV, 40% of their mean size (0.39 eV without RPBE)", "signs": "agree"}, "in_rev-vdW-DF2": {"bonded": "C to 3 Ti; C to 1 Si and 2 Ti; C to 1 Ti", "bonds_to_the_slab_Å": {"C1–Ti(s)": [1.96, 2.1, 2.21], "C2–Ti(s)": [2.2, 2.22], "C2–Si(s)": [2.28], "C3–Ti(s)": [2.42]}, "own_bonds_Å": {"C1–C2": 1.39, "C2–C3": 1.4, "C3–H4": 1.09, "C3–H5": 1.1}, "bader_charge_e": -1.69, "bader_charges_e": {"C1": -0.99, "C2": -0.59, "C3": -0.18, "H4": 0.03, "H5": 0.04}, "work_function_eV": {"clean": 4.54, "with_it": 4.58}, "d_band_centre_of_the_bonded_atoms_when_clean_eV": 0.95, "moment_of_the_cell_μB": {"clean": 2.07, "with_it": 0.89}, "largest_move_of_a_slab_atom_Å": 0.23, "wavenumbers_cm-1": "179 193 260 311 407 504 569 668 793 1027 1086 1383 1443 2997 3098", "poses_and_their_eV_above_it_on_the_structures_mesh": [["C to 3 Ti; C to 1 Si and 2 Ti; C to 1 Ti", 0.0], ["C to 1 Si and 2 Ti; C to 3 Ti; C to 2 Ti", 0.06]], "structure_Å": "C1 0.00 0.00 0.93; C2 0.11 1.31 1.38; C3 1.19 1.83 2.11; H4 1.29 2.89 2.33; H5 1.78 1.14 2.72; Ti(s) 0.02 -1.65 -0.13; Ti(s) -1.49 1.02 -0.14; Ti(s) 1.69 0.99 -0.11; Si(s) -0.01 3.04 -0.11"}, "doubts": ["Some of these results are doubtful; see the notes after them."], "notes_on_the_results": {"doubts": ["It has no spin in r²SCAN+rVV10, which would make the slab a stronger magnet. Its energy includes rev-vdW-DF2's change with spin less the clean slab's, of 0.00 eV.", "It had the program's warning on its electronic state: unconfirmed state."]}, "run_times": ["a search for a fragment's poses with the learned potential PET-MAD (95 atoms): 710 s on 16 vCPUs (AMD EPYC).", "relaxations with a learned potential, and not DFT (95 atoms): 20 s on one shared H100.", "rev-vdW-DF2 relaxation of a slab, 5 runs (90 to 95 atoms): 360 to 883 s each on 16 vCPUs (AMD EPYC).", "rev-vdW-DF2 single point on a slab, with a search for lower electronic states, 6 runs (90 to 95 atoms): 57 to 3,367 s each on 16 vCPUs (AMD EPYC, Intel Xeon).", "r²SCAN+rVV10 single point on a slab, with a search for lower electronic states, 2 runs (90 to 95 atoms): 187 to 548 s each on 16 vCPUs (AMD EPYC, Intel Xeon).", "optB88-vdW single point on a slab, with a search for lower electronic states, 2 runs (90 to 95 atoms): 861 to 1,603 s each on 16 vCPUs (AMD EPYC, Intel Xeon).", "RPBE single point on a slab, with a search for lower electronic states, 2 runs (90 to 95 atoms): 799 to 913 s each on 16 vCPUs (AMD EPYC).", "rev-vdW-DF2 force constants of an adsorbate by finite differences in the DFT code (95 atoms): 2,165 s on 16 vCPUs (Intel Xeon)."]}